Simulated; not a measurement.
{"formula": "PbPa2O6", "space_group": "P-3m1", "property": "refractive index and optical absorption", "method": {"name": "r²SCAN by independent particles, moved to HSE06's gap, without excitons, local fields, phonons or spin–orbit coupling", "program": "dft", "known_error": "In our tests on 54 crystals with direct gaps over 1.2 eV, it missed the refractive index measured below the gap by 3% on average, while Abbe numbers were about a quarter too high, and absorption near the edge was often only half the measured."}, "notes": ["If p, d or f levels of Pb and Pa form a band edge, spin–orbit coupling mixes them, which can brighten a weak or forbidden transition, though not one that parity forbids. r²SCAN misplaces the f levels of Pa, so the transitions from or to them are unreliable.", "The onsets share the error of HSE06's gap. In our three tests on gaps that end in an empty f level, HSE06 without spin–orbit coupling lay 0 to 1.1 eV above the measured optical gap.", "The remaining notes are on the crystal's structure and ground state.", "Few compounds of Pa have been made, so a missing competing phase is likelier than usual.", "Where empty 5f levels set the gap, that in r²SCAN can be far narrower than a hybrid functional's, and we haven't tested it against measurement.", "With spin–orbit coupling a gap in r²SCAN is usually too narrow, so it needn't be nearer the real one than the gap without."], "caution": "Some of these results are doubtful; see the notes after them.", "structure": {"cell": {"a": 3.921, "c": 9.657}, "sites": [["Pb", "1a", 0, 0, 0], ["Pa", "2d", "1/3", "2/3", 0.3384], ["O", "2c", 0, 0, 0.2936], ["O", "2d", "1/3", "2/3", 0.127], ["O", "2d", "1/3", "2/3", 0.5751]], "relaxed_in": "r²SCAN", "starting_structure": "a guess, made by putting other elements into another crystal's structure, and relaxing or resizing it with learned potentials"}, "values": {"refractive_index_at_long_wavelengths": 2.28, "electronic_permittivity": 5.19, "refractive_index_at_589_nm": 2.35, "refractive_index_at_589_nm_by_polarisation": {"across c": 2.31, "along c": 2.44}, "birefringence_at_long_wavelengths": 0.12, "birefringence_at_589_nm": 0.13, "abbe_number": 23, "onset_of_direct_absorption_at_1_per_μm_eV": 3.82, "onset_above_band_gap_eV": 0.02, "onset_of_direct_absorption_at_10_per_μm_eV": 4.5, "direct_absorption_at_589_nm_per_μm": 0, "efficiency_of_an_ideal_solar_cell_0.5_μm_thick_by_direct_absorption_percent": 0.2}, "ground_state": {"method": "r²SCAN", "program": "dft", "energy_above_hull_meV_per_atom": 0, "magnetic_order": "none"}, "notes_on_the_results": {"notes": ["Every transition is moved up by 1.11 eV, which makes the least direct gap 3.82 eV, as in HSE06. That is also its band gap, to within 0.02 eV.", "The transition across r²SCAN's least direct gap, at H, is weak: its Kane energy 2|p|²/m is 0.39 eV, as a mean over polarisations (0.22 across c and 0.74 along c). That is summed over the 3 transitions within about 0.03 eV of the lowest. The first transition at that point whose mean Kane energy is 1 eV or more lies 1.86 eV higher.", "The polarisations' onsets lie close together: their spread, from where one reaches 1 per μm to where all do, is 0.01 eV.", "Up to 11 eV, the mean ε₂, smoothed by 0.1 eV, has peaks of 6.3 at 5.5 eV, 5.9 at 6.7 eV, 6.7 at 7.8 eV and 5.3 at 9.6 eV.", "Spin–orbit coupling, which is left out, narrows the least direct gap by 0.29 eV, and may move the onsets by as much."]}, "run_times": {"this_property": ["HSE06 single point with band energies (9 atoms, 72 k-points, bands at 1 k-point): 23 s on 16 vCPUs (AMD EPYC).", "r²SCAN single point with independent-particle optics (9 atoms, 144 k-points, 90 bands, k·p interpolation between the k-points): 34 s on 4 vCPUs (Intel Xeon).", "r²SCAN single point with independent-particle optics (9 atoms, 144 k-points, 1 k-point for the optics, 39 empty bands): 11 s on 4 vCPUs (AMD EPYC).", "Together these used 9.1 vCPU-minutes."]}}